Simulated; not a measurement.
{"formula": "ScRh3", "space_group": "Pm-3m", "property": "relaxed structure and ground state", "method": {"name": "MS2", "program": "VASP 6.6.1", "in_general": "The crystal is relaxed with density functional theory in VASP, a plane-wave PAW code, using MS2, a meta-GGA functional, with spin. DFT starts from a learned potential's guess (PET-MAD or PET-OMat) where that lies near the starting structure, and from the starting structure too where the guess goes far. A few collinear magnetic orders are tried wherever a moment survives, and the relaxation keeps the starting symmetry unless such an order lowers it. All this is at 0 K, for perfectly ordered crystals, without zero-point energy, spin–orbit coupling, a Hubbard U or long-range dispersion forces. VASP gives the energies, forces and stresses, and our own optimiser moves the atoms and the cell, with the stress corrected for the finite cutoff. In our tests, runs on one structure settled in states up to 0.17 eV per atom apart, and volumes were up to 8% too small."}, "values": {"volume_Å3_per_atom": 14.66, "density_g_per_cm3": 10.01, "formation_energy_eV_per_atom": -0.596, "band_gap_eV": 0.0, "magnetic_order": "none"}, "structure": {"cell": {"a": 3.885}, "sites": [["Sc", "1a", 0, 0, 0], ["Rh", "3c", 0, 0.5, 0.5]], "relaxed_in": "MS2", "starting_structure": "a measured one from the Crystallography Open Database", "before_relaxation": {"space_group": "Pm-3m", "cell": {"a": 3.9}, "sites": [["Sc", "1a", 0, 0, 0], ["Rh", "3c", 0, 0.5, 0.5]]}}, "measured": ["Measured at an unlisted temperature: a = 3.900 Å (Dwight et al., Acta Crystallographica 14, 75, 1961; COD 2310176). The relaxed volume is 1.1% smaller."], "notes_on_the_results": {"notes": ["Relaxed ScRh₃: space group Pm-3m, 4 atoms in the primitive cell, 14.66 Å³ per atom, 10.01 g/cm³", "Neighbours: Sc has 12 Rh at 2.75 Å [cuboctahedron]. Rh has 4 Sc at 2.75 Å and 8 Rh at 2.75 Å [cuboctahedron]. The shortest Sc–Sc distance is 3.89 Å.", "Formation energy: −0.596 eV per atom, from hcp Sc (space group P6_3/mmc, ferromagnetic in MS2, unlike the real metal) and fcc Rh (space group Fm-3m).", "Magnetism: no moments. No lower state came from starting with parallel spins.", "Band gap (MS2): none, so it is a metal. The density of states at the Fermi level, averaged over about 0.1 eV, is 0.87 per eV per atom."]}, "run_times": {"this_calculation": ["VASP, MS2 single point, 3 runs (4 atoms, light settings): from 35 s (500 k-points) to 64 s (500 k-points, spin-polarised) on 4 vCPUs, summing to 2.3 min.", "The learned potential PET-OMat, finite-difference Hessian to precondition DFT's relaxation, 2 runs (4 atoms): 8 to 19 s each on 4 vCPUs.", "VASP, MS2 relaxation (4 atoms, 500 k-points, 3 steps): 97 s on 4 vCPUs (AMD EPYC).", "VASP, MS2 relaxation (4 atoms, 2,048 k-points, 3 steps): 68 s on 16 vCPUs (Intel Xeon).", "VASP, MS2 single point with band energies (4 atoms, 686 k-points, bands at 85 k-points): 1.8 min on 4 vCPUs (Intel Xeon).", "Together these used 43 vCPU-minutes."]}}